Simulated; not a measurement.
{"formula": "Mg2RhIn5", "space_group": "Cmcm", "property": "Bader charges", "method": {"name": "r²SCAN, with Bader's analysis of the density", "program": "our DFT code", "known_error": "In our tests on over 100 crystals, our DFT code's and VASP's mean charges of an element differed by 0.01 e in the median, and by about 0.3 e at most, in perchlorates, where our DFT code's match a calculation with all the electrons."}, "notes": ["Sites are numbered by element in the order of the structure's list, and are given only where an element's atoms differ by 0.05 e or more.", "A Bader charge is not an oxidation state: in a salt it's usually smaller, and in an alloy it also counts how the atoms share the space.", "Our own script averages the atoms' charges, and gives any maximum of the density on a bond between two like atoms of a non-metal or metalloid to those atoms.", "Electrons between the atoms, as in an electride, count as an atom's unless the density has a maximum there."], "structure": {"cell": {"a": 4.144, "b": 9.602, "c": 17.698}, "sites": [["Mg", "8f", 0, 0.2487, 0.1658], ["Rh", "4c", 0, 0.8442, 0.25], ["In", "4c", 0, 0.5496, 0.25], ["In", "8f", 0, 0.0468, 0.6066], ["In", "8f", 0, 0.3505, 0.5328]], "relaxed_in": "r²SCAN", "starting_structure": "a calculated one from the Alexandria database"}, "values": {"mean_charges_e": {"Mg": 1.52, "Rh": -1.89, "In": -0.23}, "charges_of_unlike_sites_e": {"In1": 0.0, "In2": -0.35, "In3": -0.22}, "mean_basin_volumes_Å3": {"Mg": 7.0, "Rh": 28.3, "In": 26.7}}, "ground_state": {"method": "r²SCAN", "program": "our DFT code", "energy_above_hull_meV_per_atom": 47, "magnetic_order": "none"}, "run_times": {"this_property": ["Our DFT code, r²SCAN single point with Bader charges (16 atoms, 320 k-points): 22 s on 16 vCPUs (AMD EPYC)."]}}